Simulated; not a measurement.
{"formula": "Hg2SO4", "space_group": "P2/c", "property": "relaxed structure and ground state", "method": {"name": "BEEF-vdW", "program": "VASP 6.6.1", "in_general": "The crystal is relaxed with density functional theory in VASP, a plane-wave PAW code, using BEEF-vdW, a nonlocal van der Waals functional that was trained on molecules, solids and surfaces, with spin. DFT starts from a learned potential's guess (PET-MAD or PET-OMat) where that lies near the starting structure, and from the starting structure too where the guess goes far. A few collinear magnetic orders are tried wherever a moment survives, and the relaxation keeps the starting symmetry unless such an order lowers it. All this is at 0 K, for perfectly ordered crystals, without zero-point energy, spin–orbit coupling or a Hubbard U. VASP gives the energies, forces and stresses, and our own optimiser moves the atoms and the cell, with the stress corrected for the finite cutoff."}, "values": {"volume_Å3_per_atom": 19.06, "density_g_per_cm3": 6.19, "formation_energy_eV_per_atom": -0.881, "band_gap_eV": 2.13, "least_direct_gap_eV": 2.56, "magnetic_order": "none"}, "structure": {"cell": {"a": 6.345, "b": 4.749, "c": 8.865, "beta": 92.97}, "sites": [["Hg", "4g", 0.3124, 0.0798, 0.0331], ["S", "2e", 0, 0.4239, 0.25], ["O", "4g", 0.0074, 0.2313, 0.1114], ["O", "4g", 0.1961, 0.413, 0.7657]], "relaxed_in": "BEEF-vdW", "starting_structure": "a measured one from the Crystallography Open Database", "before_relaxation": {"space_group": "P2/c", "cell": {"a": 6.277, "b": 4.429, "c": 8.36, "beta": 91.7}, "sites": [["Hg", "4g", 0.3068, 0.0529, 0.0203], ["S", "2e", 0, 0.4326, 0.25], ["O", "4g", 0.0038, 0.228, 0.1058], ["O", "4g", 0.1943, 0.3901, 0.7586]]}}, "measured": ["Measured at 295 K: a = 6.277 Å, b = 4.429 Å, c = 8.360 Å and β = 91.70° (Weil, Acta Crystallographica E, 2014; COD 2239823). The relaxed volume is 14.8% larger. In the measured cell, the relaxed fractional coordinates put every atom within 0.17 Å of its measured place."], "notes_on_the_results": {"notes": ["Relaxed Hg₂SO₄: space group P2/c, 14 atoms in the primitive cell, 19.06 Å³ per atom, 6.19 g/cm³", "Neighbours: Hg has 2 O at 2.21 and 2.77 Å and 1 Hg at 2.59 Å [1 more O at 2.91 Å]. S has 4 O (2 at 1.47 and 2 at 1.53 Å). O1 has 1 S at 1.53 Å and 2 Hg at 2.21 and 2.77 Å. O2 has 1 S at 1.47 Å.", "The strongest bonds, judged by their lengths, form chains, and the shortest contact between those is Hg–O at 2.77 Å.", "Formation energy: −0.881 eV per atom, from fcc Hg (space group Fm-3m, not its usual form; BEEF-vdW hardly binds mercury, so this is a much expanded insulator, and not the metal), orthorhombic S₈ (space group Fddd) and O₂ molecules.", "Magnetism: no moments survive from a start with parallel spins.", "Band gap (BEEF-vdW): 2.13 eV, indirect, from the zone-boundary point k = (0.5, 0.5, 0) to the zone-boundary point k = (0.5, 0, 0). The least direct gap is 2.56 eV, at the zone-boundary point k = (0.5, 0, 0). Here k is in the reciprocal axes of the conventional cell."]}, "run_times": {"this_calculation": ["VASP, BEEF-vdW single point (14 atoms, 24 k-points, spin-polarised, light settings): 76 s on 16 vCPUs (Intel Xeon).", "The learned potential PET-OMat, finite-difference Hessian to precondition DFT's relaxation, 2 runs (14 atoms): 11 s each on 4 vCPUs (AMD EPYC).", "VASP, BEEF-vdW relaxation, 2 runs (14 atoms): 5.3 min (80 k-points, 3 steps) and 8.5 min (24 k-points, 8 steps) on 16 vCPUs (AMD EPYC).", "VASP, BEEF-vdW single point with band energies (14 atoms, 36 k-points, bands at 138 k-points): 4.8 min on 16 vCPUs (AMD EPYC).", "Together these used 5.3 vCPU-hours."]}}